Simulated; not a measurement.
{"material": "amorphous SiO₂/largely crystalline HfO₂ with an oxide layer of 75% Be and 25% Ca", "family": "dipole layers between amorphous silica and largely crystalline hafnia", "design": {"dopant": "Be", "codopant": "Ca", "share": 25}, "added_cations_1e14_per_cm2": {"Be": 5.44, "Ca": 1.81}, "method": "Learned potentials made this structure. NEP89 quenched the two films, and PET-MAD relaxed them, and then, with every mass set to 25 u, melted the middle of the stack at 5000 K, held it at 3200 K for 4.5 ps, cooled it to 1400 K in 9 ps and then to 100 K, and relaxed it. r²SCAN at 500 eV (PAW, Γ point, dipole correction) then relaxed it for up to 12 steps, towards 0.12 eV/Å. Atoms tagged 0 stayed where the potentials put them, and those tagged 2 moved as one body. The undoped stacks' and crystalline oxides' values were calculated beforehand in the DFT code, with the same PAW files. A threshold shift is the vacuum step of a blank, which is the same stack with a layer of HfO₂, less this stack's.", "check_against_measurements": "This method missed its check: for six elements, differences between mean shifts were 0.32 V off, where 0.25 was allowed and predicting no change gives 0.44. That supports a large change's direction, and not its size. The other quantities are unchecked. No measured shift was compared for Be. No measured shift was compared for Ca.", "limits": "There is no silicon channel, gate metal or fixed charge, and the layer was put at the interface by hand. The potentials have no explicit long-range electrostatics. PET-MAD's energies favour large dipoles more than r²SCAN's do, so it probably exaggerates differences between layers. The slab's free faces can set its gap. The melt's height is fixed by an assumed volume for each oxide, which the added thickness mostly repeats.", "note": "This is one small glass. Its step scatters from glass to glass by 0.6 to 1.2 V, depending on the layer, so only the mean of many is a prediction. A state's shares are as the DFT code divides it among the atoms, and another division would give other shares.", "zero_of_the_shifts": "The blank only adds HfO₂ to HfO₂, which should shift nothing, yet its vacuum step lies 0.26 ± 0.05 V from that of the stack with no layer, for an unknown cause. So the zero of these shifts is unsure by about that much, and those from the blank were mostly more negative than the measured ones. This layer's mean shift is negative from the blank and positive from the stack with no layer, so the calculation doesn't show which way it moves a threshold.", "threshold_shift_of_all_cells_V": {"mean": -0.222, "standard_error": 0.069, "cells": 128, "mean_from_the_stack_with_no_layer": 0.042}, "r2SCAN": {"vacuum_step_hafnia_less_silica_eV": -1.644, "slab_gap_eV": 4.482, "highest_filled_state_shares": {"O": 0.94, "Si": 0.0, "Hf": 0.03, "Be": 0.02, "Ca": 0.0}, "lowest_empty_state_shares": {"O": 0.42, "Si": 0.0, "Hf": 0.56, "Be": 0.01, "Ca": 0.0}, "threshold_shift_V": 0.542, "largest_force_left_eV_per_angstrom": 0.116, "dopants": {"Be": {"effective_coordination_number": 3.35, "oxygen_bond_angstrom": 1.613, "share_of_its_oxygens_on_Si": 0.35, "share_of_its_oxygens_on_Hf": 0.71}, "Ca": {"effective_coordination_number": 5.1, "oxygen_bond_angstrom": 2.305, "share_of_its_oxygens_on_Si": 0.3, "share_of_its_oxygens_on_Hf": 0.8}}, "Si_O_Si_bridges": 42, "oxygens_on_one_Si": 12, "O_O_bonds": 0}, "structure_from_the_learned_potentials": {"cell_angstrom": [10.5, 10.5, 28.0], "elements": "O Si O Si O O Si Si O Si O Si O O O O Si O O O O Si Si O O O Si O O O O O Si O O O O Si O O O O Si O O Si Si Si O O O Si O O Si O O O O O O Si Si O O O O O Si Si Si Si O O O O O Hf O Hf O Hf O O O O Hf O O O Hf O O O Hf Hf O O O O O Hf O O O Hf O O O O O Hf Hf Hf Hf Hf Hf O O Hf O O O O Hf Hf O Hf O O Hf O Hf O O O O Hf Hf Hf O O O O O Be Be O O Be Ca Ca O O O O Be Be O Be", "tags": "1100011110000011101010000110011010101000100101000000110010011111111111001212111211112212122112111112212212221221121221222122121222221111221212111111111111111111", "positions_angstrom": [[2.804, 1.775, 12.125], [3.7, 2.655, 11.102], [5.775, 4.204, 5.656], [0.482, 7.724, 6.299], [7.397, 4.171, 7.666], [1.096, 6.537, 12.583], [5.488, 0.134, 10.796], [2.535, 9.321, 14.172], [6.711, 4.105, 12.132], [7.151, 4.893, 6.219], [1.87, 5.605, 8.534], [2.647, 4.184, 8.545], [4.549, 8.046, 6.557], [10.038, 4.964, 7.53], [6.936, 2.726, 9.742], [7.65, 5.206, 9.999], [6.545, 6.392, 9.82], [0.224, 9.252, 5.754], [7.477, 7.724, 9.904], [6.677, 8.81, 7.67], [2.825, 3.427, 9.967], [1.114, 0.074, 6.207], [10.056, 5.0, 5.899], [2.691, 8.866, 8.46], [0.391, 0.531, 7.575], [8.983, 6.879, 12.134], [8.435, 7.064, 13.664], [0.072, 7.45, 7.874], [1.223, 1.496, 5.426], [10.413, 5.812, 10.188], [0.315, 1.519, 12.161], [8.544, 4.627, 5.395], [2.868, 9.131, 10.033], [0.797, 4.043, 5.419], [1.505, 8.642, 15.277], [3.434, 2.932, 5.71], [6.818, 10.291, 9.881], [5.918, 7.465, 7.188], [4.088, 4.281, 7.809], [10.306, 6.548, 5.417], [5.009, 5.912, 13.429], [8.363, 1.619, 7.76], [0.286, 5.98, 8.555], [10.042, 4.678, 12.937], [2.669, 10.062, 6.26], [7.555, 3.795, 10.786], [9.507, 0.617, 8.383], [7.537, 9.067, 9.015], [5.611, 6.534, 8.48], [2.092, 7.518, 6.247], [8.942, 9.605, 8.487], [4.738, 3.371, 6.613], [8.91, 3.081, 11.266], [9.653, 0.997, 9.962], [7.131, 2.637, 8.15], [1.788, 3.089, 7.672], [9.711, 7.367, 14.604], [5.706, 2.26, 7.383], [6.842, 6.506, 6.251], [7.51, 5.137, 16.994], [4.404, 9.53, 10.332], [9.338, 1.526, 11.451], [5.349, 5.02, 12.165], [2.482, 7.822, 10.82], [4.216, 3.891, 11.996], [2.97, 7.838, 13.576], [5.821, 0.0, 12.367], [1.9, 10.4, 10.486], [1.677, 0.657, 11.894], [10.254, 5.891, 11.837], [1.808, 2.898, 6.035], [3.081, 8.616, 6.895], [5.462, 2.585, 19.054], [2.107, 8.992, 22.601], [10.332, 8.457, 17.685], [5.607, 8.989, 22.597], [7.595, 8.37, 17.37], [0.465, 6.801, 18.502], [5.442, 6.104, 10.957], [3.858, 2.592, 22.163], [3.869, 4.846, 17.186], [5.65, 9.159, 17.349], [3.941, 10.205, 17.224], [2.34, 7.705, 18.455], [3.86, 4.061, 20.772], [7.359, 4.06, 20.781], [3.927, 1.364, 18.421], [2.116, 6.548, 22.546], [2.416, 5.171, 15.108], [0.357, 4.064, 20.785], [7.356, 2.587, 22.168], [1.568, 10.038, 13.064], [5.916, 0.153, 18.8], [9.106, 6.548, 22.553], [3.955, 6.553, 18.449], [9.076, 9.83, 17.135], [8.588, 10.435, 15.27], [5.735, 5.27, 18.893], [1.963, 5.247, 18.877], [2.111, 3.74, 22.593], [7.361, 1.335, 20.582], [4.372, 5.736, 15.255], [3.865, 6.59, 20.587], [0.35, 1.338, 20.587], [2.039, 0.334, 19.004], [5.61, 5.179, 21.069], [0.355, 9.31, 20.788], [7.36, 6.588, 20.591], [10.352, 3.309, 17.434], [3.856, 9.31, 20.781], [9.105, 3.739, 22.601], [0.434, 1.598, 18.451], [1.824, 4.331, 17.077], [3.858, 7.841, 22.174], [1.072, 6.775, 14.716], [0.357, 7.843, 22.181], [9.107, 5.18, 21.077], [8.469, 0.808, 12.627], [5.608, 1.296, 22.533], [7.357, 7.84, 22.177], [3.856, 1.335, 20.582], [9.158, 5.884, 18.971], [7.359, 9.307, 20.783], [5.609, 6.546, 22.547], [7.096, 10.144, 13.861], [0.356, 2.592, 22.171], [4.723, 2.014, 16.619], [5.608, 10.424, 21.064], [0.359, 6.59, 20.596], [9.105, 8.991, 22.605], [2.106, 10.427, 21.07], [5.605, 3.738, 22.594], [5.894, 3.641, 17.401], [2.28, 2.56, 17.935], [5.537, 7.79, 18.825], [0.61, 5.969, 16.642], [2.105, 1.3, 22.538], [9.106, 10.427, 21.071], [7.335, 6.555, 18.434], [2.11, 5.18, 21.071], [5.811, 4.363, 15.43], [9.103, 1.297, 22.544], [7.339, 8.228, 13.696], [0.239, 0.581, 16.735], [7.619, 2.539, 17.69], [2.347, 7.383, 12.2], [8.813, 3.353, 16.888], [7.896, 5.621, 14.211], [8.719, 3.516, 15.237], [8.976, 4.465, 14.009], [9.958, 1.46, 14.537], [1.876, 9.48, 17.248], [3.433, 10.465, 14.773], [4.6, 7.327, 16.501], [4.789, 1.604, 10.513], [5.918, 10.213, 15.537], [6.817, 1.654, 18.99], [4.497, 0.539, 15.793], [9.21, 0.341, 18.864], [7.362, 4.782, 15.436]]}, "structure_after_r2SCAN": {"cell_angstrom": [10.5, 10.5, 28.0], "elements": "O Si O Si O O Si Si O Si O Si O O O O Si O O O O Si Si O O O Si O O O O O Si O O O O Si O O O O Si O O Si Si Si O O O Si O O Si O O O O O O Si Si O O O O O Si Si Si Si O O O O O Hf O Hf O Hf O O O O Hf O O O Hf O O O Hf Hf O O O O O Hf O O O Hf O O O O O Hf Hf Hf Hf Hf Hf O O Hf O O O O Hf Hf O Hf O O Hf O Hf O O O O Hf Hf Hf O O O O O Be Be O O Be Ca Ca O O O O Be Be O Be", "tags": "1100011110000011101010000110011010101000100101000000110010011111111111001212111211112212122112111112212212221221121221222122121222221111221212111111111111111111", "positions_angstrom": [[2.911, 1.805, 12.087], [3.784, 2.689, 11.053], [5.775, 4.204, 5.656], [0.482, 7.724, 6.299], [7.397, 4.171, 7.666], [1.245, 6.622, 12.578], [5.532, 0.206, 10.732], [2.727, 9.465, 14.1], [6.907, 4.174, 12.109], [7.151, 4.893, 6.219], [1.87, 5.605, 8.534], [2.647, 4.184, 8.545], [4.549, 8.046, 6.557], [10.038, 4.964, 7.53], [7.001, 2.775, 9.752], [7.749, 5.279, 9.927], [6.578, 6.398, 9.782], [0.224, 9.252, 5.754], [7.449, 7.759, 9.934], [6.677, 8.81, 7.67], [2.849, 3.491, 9.993], [1.114, 0.074, 6.207], [10.056, 5.0, 5.899], [2.691, 8.866, 8.46], [0.391, 0.531, 7.575], [9.188, 7.114, 12.067], [8.603, 7.343, 13.569], [0.072, 7.45, 7.874], [1.223, 1.496, 5.426], [10.466, 5.868, 10.178], [0.423, 1.586, 12.106], [8.544, 4.627, 5.395], [2.921, 9.185, 10.009], [0.797, 4.043, 5.419], [1.696, 8.828, 15.221], [3.434, 2.932, 5.71], [6.854, 10.336, 9.834], [5.918, 7.465, 7.188], [4.088, 4.281, 7.809], [10.306, 6.548, 5.417], [5.11, 5.981, 13.311], [8.363, 1.619, 7.76], [0.286, 5.98, 8.555], [10.107, 4.802, 12.843], [2.669, 10.062, 6.26], [7.696, 3.874, 10.718], [9.507, 0.617, 8.383], [7.537, 9.067, 9.015], [5.611, 6.534, 8.48], [2.092, 7.518, 6.247], [8.942, 9.605, 8.487], [4.738, 3.371, 6.613], [9.124, 3.233, 11.069], [9.714, 1.003, 9.943], [7.131, 2.637, 8.15], [1.788, 3.089, 7.672], [9.861, 7.627, 14.536], [5.706, 2.26, 7.383], [6.842, 6.506, 6.251], [7.741, 5.447, 16.89], [4.458, 9.58, 10.308], [9.46, 1.676, 11.37], [5.486, 5.005, 12.127], [2.567, 7.893, 10.828], [4.399, 3.838, 11.99], [3.174, 7.953, 13.56], [5.889, 0.166, 12.3], [1.959, 10.478, 10.403], [1.773, 0.714, 11.822], [10.388, 6.036, 11.805], [1.808, 2.898, 6.035], [3.081, 8.616, 6.895], [5.664, 2.924, 18.941], [2.333, 9.354, 22.469], [10.552, 8.778, 17.56], [5.834, 9.351, 22.465], [7.814, 8.704, 17.259], [0.682, 7.128, 18.379], [5.485, 6.027, 10.882], [4.084, 2.954, 22.031], [4.069, 5.173, 17.079], [5.872, 9.489, 17.25], [4.159, 10.525, 17.128], [2.56, 8.023, 18.297], [4.086, 4.424, 20.64], [7.586, 4.422, 20.649], [4.14, 1.694, 18.289], [2.342, 6.91, 22.414], [2.575, 5.393, 15.039], [0.583, 4.426, 20.652], [7.583, 2.949, 22.036], [1.733, 10.077, 12.967], [6.138, 0.497, 18.685], [9.333, 6.91, 22.42], [4.172, 6.886, 18.316], [9.299, 10.151, 17.01], [8.756, 10.738, 15.161], [5.957, 5.611, 18.765], [2.174, 5.574, 18.76], [2.337, 4.102, 22.461], [7.588, 1.697, 20.45], [4.519, 6.042, 15.153], [4.092, 6.952, 20.455], [0.576, 1.7, 20.454], [2.251, 0.659, 18.871], [5.836, 5.541, 20.937], [0.581, 9.672, 20.655], [7.586, 6.95, 20.458], [10.547, 3.608, 17.293], [4.082, 9.672, 20.648], [9.332, 4.101, 22.469], [0.646, 1.909, 18.319], [2.021, 4.628, 16.972], [4.085, 8.203, 22.042], [1.204, 6.992, 14.674], [0.583, 8.205, 22.049], [9.334, 5.542, 20.945], [8.522, 1.105, 12.561], [5.835, 1.658, 22.401], [7.584, 8.202, 22.045], [4.082, 1.697, 20.449], [9.372, 6.219, 18.852], [7.586, 9.669, 20.651], [5.835, 6.908, 22.415], [7.235, 10.426, 13.76], [0.582, 2.954, 22.039], [4.905, 2.333, 16.488], [5.835, 10.786, 20.932], [0.586, 6.952, 20.463], [9.332, 9.353, 22.473], [2.332, 10.789, 20.938], [5.831, 4.1, 22.462], [6.096, 3.97, 17.298], [2.483, 2.876, 17.819], [5.75, 8.123, 18.709], [0.758, 6.232, 16.559], [2.332, 1.662, 22.406], [9.332, 10.789, 20.939], [7.557, 6.893, 18.305], [2.337, 5.542, 20.939], [5.993, 4.703, 15.356], [9.33, 1.659, 22.412], [7.517, 8.514, 13.59], [0.448, 0.902, 16.589], [7.819, 2.859, 17.602], [2.513, 7.449, 12.206], [8.989, 3.685, 16.796], [8.018, 5.909, 14.093], [8.83, 3.809, 15.158], [9.042, 4.709, 13.905], [10.074, 1.82, 14.473], [2.101, 9.806, 17.106], [3.588, 10.64, 14.696], [4.838, 7.644, 16.375], [4.818, 1.648, 10.372], [6.089, 10.535, 15.433], [7.031, 2.007, 18.865], [4.666, 0.804, 15.688], [9.436, 0.665, 18.734], [7.531, 5.103, 15.351]]}, "run_times": ["melt and quench of 2 cells with the learned potential PET-MAD, 64 runs (160 atoms): 3,147 to 11,234 s each on 4 vCPUs (AMD EPYC, Intel Xeon).", "r²SCAN relaxation, 128 runs (160 atoms): 100 to 1,109 s each on 16 vCPUs (AMD EPYC, Intel Xeon).", "HSE06 single point, 4 runs (160 atoms): 388 to 697 s each on 16 vCPUs (AMD EPYC, Intel Xeon)."]}